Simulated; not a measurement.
{"material": "Mo₂S₃ on β-Ga₂O₃(001)", "family": "contacts to zinc oxide and gallium oxide", "design": {"semiconductor": "beta-Ga2O3", "face": "(001)", "contact": "Mo2S3"}, "name": "Mo₂S₃ on β-Ga₂O₃(001)", "semiconductor": "beta-Ga2O3", "semiconductor_face": "(001)", "contact": "Mo2S3", "contact_structure": "relaxed from COD 1527605", "contact_space_group": "P2_1/m", "spin": "none, so any magnetic order is left out", "terminating_element": null, "segregated_element": null, "method": "Periodic cells of alternating semiconductor and contact, each with two interfaces and its own orientation of the contact, which takes the strain. The learned potential PET-MAD chose each cell's endings and arrangement. The DFT code then relaxed all but the semiconductor's middle in r²SCAN (PAW, 480 eV). A barrier joins r²SCAN's Fermi level to the bulk's HSE06 band edges through the electrostatic potential in that middle. It and the interface energy are means of the cell's two interfaces. The interface energy is against the bulk semiconductor and the strained contact, whose strain energy is the learned potential's, at the chemical potentials given, which are in the middle of any range that is left free, and against the pure element for any added atoms. That with no reservoir has each cell at the potentials that favour it least, of those that the two crystals allow. A relaxation has settled once its forces are under 0.12 eV/Å and the next step promises under 0.03 eV, or once they are under 0.35 eV/Å and two steps have gained under 0.03 eV.", "check_against_measurements": {"summary": "This method failed its comparison with measurements on such contacts. Against published electron barriers of 28 contacts on ZnO and β-Ga₂O₃, it was 0.57 eV off (root mean square), and 0.28 eV too low on average. The difference between two contacts was 0.75 eV off, which is worse than the 0.25 eV of predicting none, as it makes barriers vary with the metal far more than measured ones do. Compounds and interface energies are unchecked. That comparison came before the search was made to favour stoichiometric faces, and a rerun of most of its cases was still worse than predicting none. The calculated gaps of ZnO and β-Ga₂O₃ are only 2.50 and 4.19 eV, against a measured 3.35 (as quoted in Allen's thesis, University of Canterbury, 2008) and 4.88 (as quoted by Mock et al., Physical Review B 96, 245205, 2017), so hole barriers are probably too low. So these values are this method's, and aren't known to be a real contact's.", "properties": {}}, "notes": ["every interface is clean and at 0 K; the search lets the outer 3 to 4 Å of each crystal mix, which for a reactive metal can take up most or all of the contact, as that may be only 11 Å thick", "the search is short and can miss the lowest arrangement, and the barriers have no image lowering or band bending", "the k-mesh is shifted to leave out the zone's centre, so states at a band's very edge aren't sampled; a negative barrier means that the Fermi level lies in the band, and its size is rough", "in choosing the cells, any more or less O than a stoichiometric face has was priced at whichever end of the semiconductor's range of chemical potentials favours it least"], "caution": "Some of these results are doubtful; see the notes after them.", "electron_barrier_eV": 0.41, "hole_barrier_eV": 3.77, "hse06_band_gap_eV": 4.19, "interface_energy_J_per_m2": 1.4, "interface_energy_with_no_reservoir_J_per_m2": 1.49, "values_are": "means over the cells", "cells_without_a_result": 0, "barrier_standard_error_eV": 0.16, "barrier_standard_error_is": "from the difference between a cell's two interfaces", "chemical_potentials_against_the_elements_eV": {"Ga": -2.61, "O": -1.74, "Mo": -1.02, "S": -0.68}, "cells": [{"contact_face": "(101)", "contact_strains_percent": [1.3, -2.0], "area_angstrom2": 74.5, "formula": "Ga64Mo24O96S36", "electron_barrier_eV": 0.2, "hole_barrier_eV": 3.99, "interface_energy_J_per_m2": 1.39, "rough_electron_barriers_at_the_semiconductors_upper_and_lower_faces_from_the_field_in_its_middle_eV": [-0.22, 0.61], "k_mesh": [4, 2, 1], "largest_force_eV_per_angstrom": 0.1, "relaxation_settled": true, "thickest_mixed_layer_angstrom": 0.0, "contact_atoms": 60, "contact_atoms_over_3.6_angstrom_from_the_semiconductors": 35, "structure_from_the_learned_potential": {"lattice_angstrom": [[-1.519, 6.128, 0.0], [-12.153, 0.0, 0.0], [-4.228, 1.105, 36.591]], "species": ["S", "S", "Mo", "Mo", "S", "Mo", "S", "Mo", "S", "Mo", "Mo", "S", "Mo", "Mo", "S", "S", "S", "S", "O", "O", "Ga", "O", "O", "Ga", "O", "Ga", "Ga", "Ga", "O", "O", "O", "Ga", "Ga", "Ga", "O", "O", "O", "O", "O", "O", "O", "O", "Ga", "Ga", "Ga", "Ga", "O", "O", "O", "O", "Ga", "Ga", "Ga", "Ga", "O", "O", "O", "O", "O", "O", "O", "O", "Ga", "Ga", "Ga", "Ga", "O", "O", "O", "O", "Ga", "Ga", "Ga", "Ga", "O", "O", "O", "O", "O", "O", "O", "O", "Ga", "Ga", "Ga", "Ga", "O", "O", "O", "O", "Ga", "Ga", "Ga", "Ga", "O", "O", "O", "O", "O", "O", "O", "O", "Ga", "Ga", "Ga", "Ga", "O", "O", "O", "O", "Ga", "Ga", "Ga", "Ga", "O", "O", "O", "O", "O", "O", "O", "O", "Ga", "Ga", "Ga", "Ga", "O", "O", "O", "O", "Ga", "Ga", "Ga", "Ga", "O", "O", "O", "O", "O", "O", "O", "O", "Ga", "Ga", "Ga", "Ga", "O", "O", "O", "O", "Ga", "Ga", "Ga", "Ga", "O", "O", "O", "O", "O", "O", "O", "O", "Ga", "Ga", "Ga", "Ga", "O", "O", "O", "Ga", "O", "Ga", "Ga", "Ga", "O", "O", "O", "O", "S", "S", "S", "S", "Mo", "S", "Mo", "S", "Mo", "Mo", "Mo", "Mo", "S", "S", "Mo", "Mo", "S", "S", "S", "S", "S", "S", "S", "S", "Mo", "Mo", "S", "S", "Mo", "Mo", "Mo", "Mo", "S", "S", "Mo", "Mo", "S", "S", "S", "S", "S", "S"], "cartesian_positions_angstrom": [[-5.62, 2.487, -15.111], [-6.211, 5.618, -14.99], [-6.818, 0.45, -14.8], [-7.597, 3.763, -14.783], [-1.643, 0.308, -14.771], [-11.556, 1.024, -14.7], [-2.378, 3.452, -14.623], [-12.266, 3.868, -14.642], [-12.07, 5.676, -13.142], [-1.428, 1.89, -13.047], [-2.203, 5.243, -13.006], [-11.286, 2.567, -12.967], [-5.947, 2.278, -12.873], [-6.731, 5.712, -12.723], [-3.765, 1.42, -12.732], [-7.395, 0.463, -12.519], [-7.96, 3.622, -12.391], [-4.645, 4.372, -12.348], [-1.743, 3.618, -11.806], [-1.297, 0.344, -11.183], [-10.596, 2.22, -10.857], [-6.289, 6.063, -10.626], [-10.596, 0.357, -10.574], [-4.484, 3.394, -10.282], [-6.062, 2.346, -10.208], [-7.628, 3.364, -10.094], [-1.474, 3.29, -10.046], [-3.031, 0.381, -9.809], [-9.028, 2.225, -9.915], [-3.067, 2.291, -9.845], [-12.091, 2.366, -9.791], [-12.229, 0.419, -9.573], [-5.944, 0.537, -9.329], [-9.252, 0.407, -9.221], [-4.5, 4.722, -8.97], [-1.556, 4.711, -8.887], [-7.658, 4.677, -8.834], [-10.603, 4.749, -8.753], [-7.519, 0.708, -8.249], [-1.54, 0.617, -8.237], [-4.543, 0.607, -8.058], [-10.712, 0.617, -7.988], [-9.163, 4.767, -7.447], [-3.023, 4.866, -7.45], [-12.126, 4.842, -7.389], [-6.076, 4.866, -7.393], [-6.056, 2.932, -7.264], [-3.022, 2.949, -7.161], [-9.114, 2.875, -7.15], [-12.187, 2.952, -7.092], [-1.529, 1.914, -6.835], [-7.569, 1.964, -6.798], [-4.529, 1.988, -6.789], [-10.671, 1.98, -6.754], [-1.533, 5.205, -6.278], [-10.605, 5.237, -6.24], [-7.624, 5.164, -6.294], [-4.549, 5.176, -6.297], [-10.635, 1.486, -5.012], [-7.576, 1.487, -5.054], [-4.564, 1.49, -5.046], [-1.532, 1.463, -5.062], [-1.519, 4.751, -4.484], [-10.634, 4.751, -4.484], [-7.596, 4.751, -4.484], [-4.557, 4.751, -4.484], [-12.153, 3.757, -4.196], [-9.115, 3.757, -4.196], [-6.076, 3.757, -4.196], [-3.038, 3.757, -4.196], [-12.153, 1.848, -3.866], [-9.115, 1.848, -3.866], [-6.076, 1.848, -3.866], [-3.038, 1.848, -3.866], [-1.519, 6.085, -3.178], [-10.634, 6.085, -3.178], [-7.596, 6.085, -3.178], [-4.557, 6.085, -3.178], [-10.634, 2.013, -2.462], [-7.596, 2.013, -2.462], [-4.557, 2.013, -2.462], [-1.519, 2.013, -2.462], [-10.634, 0.123, -1.775], [-7.596, 0.123, -1.775], [-4.557, 0.123, -1.775], [-1.519, 0.123, -1.775], [-12.153, 4.341, -1.445], [-9.115, 4.341, -1.445], [-6.076, 4.341, -1.445], [-3.038, 4.341, -1.445], [-10.634, 3.348, -1.156], [-7.596, 3.348, -1.156], [-4.557, 3.348, -1.156], [-1.519, 3.348, -1.156], [-12.153, 0.476, -0.616], [-9.115, 0.476, -0.616], [-6.076, 0.476, -0.616], [-3.038, 0.476, -0.616], [-10.634, 2.88, 0.616], [-7.596, 2.88, 0.616], [-4.557, 2.88, 0.616], [-1.519, 2.88, 0.616], [-12.153, 0.008, 1.156], [-9.115, 0.008, 1.156], [-6.076, 0.008, 1.156], [-3.038, 0.008, 1.156], [-12.153, 5.143, 1.445], [-9.115, 5.143, 1.445], [-6.076, 5.143, 1.445], [-3.038, 5.143, 1.445], [-12.153, 3.233, 1.775], [-9.115, 3.233, 1.775], [-6.076, 3.233, 1.775], [-3.038, 3.233, 1.775], [-12.153, 1.343, 2.462], [-9.115, 1.343, 2.462], [-6.076, 1.343, 2.462], [-3.038, 1.343, 2.462], [-10.634, 3.399, 3.178], [-7.596, 3.399, 3.178], [-4.557, 3.399, 3.178], [-1.519, 3.399, 3.178], [-10.634, 1.509, 3.866], [-7.596, 1.509, 3.866], [-4.557, 1.509, 3.866], [-1.519, 1.509, 3.866], [-12.153, 5.727, 4.196], [-9.115, 5.727, 4.196], [-6.076, 5.727, 4.196], [-3.038, 5.727, 4.196], [-10.634, 4.734, 4.484], [-7.596, 4.734, 4.484], [-4.557, 4.734, 4.484], [-1.519, 4.734, 4.484], [-12.154, 1.875, 5.027], [-9.117, 1.89, 5.067], [-6.07, 1.905, 5.048], [-3.038, 1.879, 5.037], [-10.628, 4.3, 6.3], [-7.602, 4.254, 6.308], [-4.565, 4.264, 6.284], [-1.519, 4.304, 6.262], [-12.163, 1.372, 6.758], [-3.029, 1.388, 6.777], [-6.057, 1.426, 6.794], [-9.108, 1.417, 6.824], [-7.572, 0.437, 7.089], [-4.56, 0.417, 7.133], [-10.625, 0.444, 7.178], [-1.528, 0.412, 7.162], [-12.176, 4.658, 7.403], [-3.024, 4.641, 7.397], [-6.071, 4.634, 7.424], [-9.124, 4.668, 7.444], [-12.204, 2.738, 8.022], [-2.979, 2.742, 8.069], [-6.044, 2.701, 8.244], [-9.159, 2.728, 8.264], [-1.542, 4.868, 8.806], [-4.622, 4.754, 8.848], [-7.575, 4.711, 8.894], [-10.546, 4.81, 8.9], [-10.823, 2.874, 9.366], [-4.356, 2.858, 9.404], [-7.572, 2.824, 9.496], [-1.488, 2.968, 9.608], [-7.688, 0.943, 9.676], [-4.58, 1.001, 9.801], [-10.667, 1.019, 9.97], [-7.648, 6.171, 10.034], [-1.622, 0.98, 10.064], [-1.567, 6.135, 10.17], [-4.652, 6.025, 10.22], [-10.678, 6.116, 10.26], [-12.105, 3.416, 10.539], [-3.02, 3.351, 10.636], [-7.232, 2.879, 11.351], [-7.956, 5.73, 11.741], [-5.01, 4.983, 12.211], [-1.782, 5.733, 12.466], [-4.471, 1.83, 12.679], [-9.114, 0.505, 12.7], [-2.949, 3.635, 12.784], [-0.788, 2.709, 12.797], [-2.292, 0.933, 12.974], [-9.897, 3.612, 12.941], [-7.631, 4.081, 12.957], [-6.865, 1.321, 12.979], [-9.714, 5.435, 14.482], [-8.937, 2.11, 14.525], [-7.439, 5.885, 14.575], [-6.728, 2.868, 14.717], [-2.195, 5.554, 14.87], [-1.534, 2.772, 14.979], [-3.662, 3.733, 14.996], [-2.696, 0.685, 15.165], [-12.101, 4.663, 15.427], [-11.385, 1.556, 15.519], [-8.479, 0.706, 16.562], [-9.244, 3.777, 16.542], [-5.561, 4.766, 17.195], [-4.961, 1.637, 17.096], [-7.708, 5.712, 17.178], [-6.973, 2.906, 17.257], [-2.55, 5.57, 17.366], [-1.815, 2.567, 17.567], [-12.407, 6.071, 17.476], [-11.732, 3.238, 17.529], [-1.624, 4.349, 19.134], [-0.781, 1.038, 19.085], [-11.48, 4.838, 19.25], [-10.693, 1.721, 19.061], [-6.368, 4.689, 19.37], [-5.583, 1.379, 19.299], [-8.517, 5.641, 19.349], [-7.601, 2.642, 19.45], [-4.059, 3.566, 19.904], [-3.288, 0.47, 19.958], [-1.916, 5.761, 21.19], [-1.138, 2.715, 21.092]]}, "structure_relaxed_in_r2scan": {"lattice_angstrom": [[-1.519, 6.128, 0.0], [-12.153, 0.0, 0.0], [-4.364, 1.092, 36.649]], "species": ["S", "S", "Mo", "Mo", "S", "Mo", "S", "Mo", "S", "Mo", "Mo", "S", "Mo", "Mo", "S", "S", "S", "S", "O", "O", "Ga", "O", "O", "Ga", "O", "Ga", "Ga", "Ga", "O", "O", "O", "Ga", "Ga", "Ga", "O", "O", "O", "O", "O", "O", "O", "O", "Ga", "Ga", "Ga", "Ga", "O", "O", "O", "O", "Ga", "Ga", "Ga", "Ga", "O", "O", "O", "O", "O", "O", "O", "O", "Ga", "Ga", "Ga", "Ga", "O", "O", "O", "O", "Ga", "Ga", "Ga", "Ga", "O", "O", "O", "O", "O", "O", "O", "O", "Ga", "Ga", "Ga", "Ga", "O", "O", "O", "O", "Ga", "Ga", "Ga", "Ga", "O", "O", "O", "O", "O", "O", "O", "O", "Ga", "Ga", "Ga", "Ga", "O", "O", "O", "O", "Ga", "Ga", "Ga", "Ga", "O", "O", "O", "O", "O", "O", "O", "O", "Ga", "Ga", "Ga", "Ga", "O", "O", "O", "O", "Ga", "Ga", "Ga", "Ga", "O", "O", "O", "O", "O", "O", "O", "O", "Ga", "Ga", "Ga", "Ga", "O", "O", "O", "O", "Ga", "Ga", "Ga", "Ga", "O", "O", "O", "O", "O", "O", "O", "O", "Ga", "Ga", "Ga", "Ga", "O", "O", "O", "Ga", "O", "Ga", "Ga", "Ga", "O", "O", "O", "O", "S", "S", "S", "S", "Mo", "S", "Mo", "S", "Mo", "Mo", "Mo", "Mo", "S", "S", "Mo", "Mo", "S", "S", "S", "S", "S", "S", "S", "S", "Mo", "Mo", "S", "S", "Mo", "Mo", "Mo", "Mo", "S", "S", "Mo", "Mo", "S", "S", "S", "S", "S", "S"], "cartesian_positions_angstrom": [[-5.59, 2.504, -15.154], [-6.154, 5.632, -15.012], [-6.774, 0.426, -14.88], [-7.588, 3.793, -14.838], [-1.568, 0.333, -14.796], [-11.486, 1.081, -14.749], [-2.354, 3.475, -14.651], [-12.221, 3.908, -14.693], [-11.998, 5.722, -13.187], [-1.365, 1.936, -13.115], [-2.118, 5.247, -13.048], [-11.202, 2.618, -13.003], [-5.895, 2.26, -12.931], [-6.692, 5.741, -12.782], [-3.709, 1.435, -12.641], [-7.374, 0.45, -12.593], [-7.857, 3.641, -12.385], [-4.627, 4.357, -12.355], [-1.698, 3.616, -11.84], [-1.355, 0.305, -11.042], [-10.637, 2.181, -10.879], [-6.34, 6.039, -10.624], [-10.652, 0.332, -10.544], [-4.488, 3.406, -10.253], [-6.064, 2.367, -10.13], [-7.656, 3.368, -10.118], [-1.496, 3.295, -10.06], [-3.039, 0.373, -10.089], [-9.044, 2.199, -9.947], [-3.076, 2.29, -9.785], [-12.11, 2.38, -9.79], [-12.263, 0.432, -9.517], [-5.94, 0.565, -9.312], [-9.268, 0.412, -9.24], [-4.509, 4.783, -8.974], [-1.55, 4.695, -8.853], [-7.673, 4.671, -8.82], [-10.607, 4.761, -8.743], [-7.529, 0.709, -8.223], [-1.471, 0.621, -8.125], [-4.615, 0.624, -7.996], [-10.687, 0.62, -7.963], [-9.158, 4.79, -7.457], [-3.032, 4.905, -7.45], [-12.129, 4.848, -7.4], [-6.075, 4.901, -7.418], [-6.057, 2.97, -7.202], [-3.026, 2.984, -7.093], [-9.115, 2.898, -7.11], [-12.174, 2.972, -7.045], [-1.528, 1.945, -6.826], [-7.568, 1.982, -6.808], [-4.532, 2.01, -6.784], [-10.665, 1.99, -6.756], [-1.522, 5.203, -6.253], [-10.603, 5.238, -6.226], [-7.627, 5.164, -6.273], [-4.559, 5.192, -6.275], [-10.634, 1.501, -4.995], [-7.579, 1.51, -5.04], [-4.562, 1.51, -5.021], [-1.529, 1.491, -5.032], [-1.519, 4.751, -4.484], [-10.634, 4.751, -4.484], [-7.596, 4.751, -4.484], [-4.557, 4.751, -4.484], [-12.153, 3.757, -4.196], [-9.115, 3.757, -4.196], [-6.076, 3.757, -4.196], [-3.038, 3.757, -4.196], [-12.153, 1.848, -3.866], [-9.115, 1.848, -3.866], [-6.076, 1.848, -3.866], [-3.038, 1.848, -3.866], [-1.519, 6.085, -3.178], [-10.634, 6.085, -3.178], [-7.596, 6.085, -3.178], [-4.557, 6.085, -3.178], [-10.634, 2.013, -2.462], [-7.596, 2.013, -2.462], [-4.557, 2.013, -2.462], [-1.519, 2.013, -2.462], [-10.634, 0.123, -1.775], [-7.596, 0.123, -1.775], [-4.557, 0.123, -1.775], [-1.519, 0.123, -1.775], [-12.153, 4.341, -1.445], [-9.115, 4.341, -1.445], [-6.076, 4.341, -1.445], [-3.038, 4.341, -1.445], [-10.634, 3.348, -1.156], [-7.596, 3.348, -1.156], [-4.557, 3.348, -1.156], [-1.519, 3.348, -1.156], [-12.153, 0.476, -0.616], [-9.115, 0.476, -0.616], [-6.076, 0.476, -0.616], [-3.038, 0.476, -0.616], [-10.634, 2.88, 0.616], [-7.596, 2.88, 0.616], [-4.557, 2.88, 0.616], [-1.519, 2.88, 0.616], [-12.153, 0.008, 1.156], [-9.115, 0.008, 1.156], [-6.076, 0.008, 1.156], [-3.038, 0.008, 1.156], [-12.153, 5.143, 1.445], [-9.115, 5.143, 1.445], [-6.076, 5.143, 1.445], [-3.038, 5.143, 1.445], [-12.153, 3.233, 1.775], [-9.115, 3.233, 1.775], [-6.076, 3.233, 1.775], [-3.038, 3.233, 1.775], [-12.153, 1.343, 2.462], [-9.115, 1.343, 2.462], [-6.076, 1.343, 2.462], [-3.038, 1.343, 2.462], [-10.634, 3.399, 3.178], [-7.596, 3.399, 3.178], [-4.557, 3.399, 3.178], [-1.519, 3.399, 3.178], [-10.634, 1.509, 3.866], [-7.596, 1.509, 3.866], [-4.557, 1.509, 3.866], [-1.519, 1.509, 3.866], [-12.153, 5.727, 4.196], [-9.115, 5.727, 4.196], [-6.076, 5.727, 4.196], [-3.038, 5.727, 4.196], [-10.634, 4.734, 4.484], [-7.596, 4.734, 4.484], [-4.557, 4.734, 4.484], [-1.519, 4.734, 4.484], [-12.154, 1.861, 5.004], [-9.115, 1.872, 5.044], [-6.071, 1.886, 5.029], [-3.036, 1.866, 5.013], [-10.624, 4.294, 6.277], [-7.603, 4.248, 6.286], [-4.563, 4.248, 6.257], [-1.511, 4.294, 6.246], [-12.163, 1.362, 6.753], [-3.03, 1.376, 6.77], [-6.055, 1.412, 6.797], [-9.103, 1.409, 6.824], [-7.572, 0.422, 7.038], [-4.557, 0.391, 7.054], [-10.621, 0.429, 7.108], [-1.528, 0.39, 7.087], [-12.168, 4.651, 7.423], [-3.017, 4.624, 7.406], [-6.068, 4.615, 7.427], [-9.122, 4.659, 7.456], [-12.19, 2.727, 7.991], [-2.987, 2.729, 8.036], [-6.046, 2.696, 8.212], [-9.148, 2.722, 8.226], [-1.529, 4.874, 8.784], [-4.6, 4.738, 8.802], [-7.572, 4.707, 8.875], [-10.555, 4.806, 8.856], [-10.817, 2.845, 9.343], [-4.34, 2.827, 9.396], [-7.574, 2.8, 9.488], [-1.477, 2.958, 9.634], [-7.67, 0.917, 9.647], [-4.569, 0.962, 9.713], [-10.638, 1.01, 9.924], [-7.634, 6.152, 10.064], [-1.609, 0.971, 9.966], [-1.542, 6.131, 10.201], [-4.629, 6.011, 10.185], [-10.652, 6.093, 10.296], [-12.086, 3.413, 10.506], [-3.019, 3.377, 10.593], [-7.344, 2.874, 11.339], [-8.048, 5.737, 11.756], [-5.036, 5.021, 12.182], [-1.904, 5.764, 12.453], [-4.532, 1.853, 12.542], [-9.218, 0.491, 12.747], [-3.024, 3.64, 12.795], [-0.846, 2.759, 12.862], [-2.375, 0.992, 13.001], [-9.997, 3.61, 12.976], [-7.745, 4.066, 12.976], [-6.962, 1.318, 13.01], [-9.793, 5.428, 14.542], [-9.03, 2.122, 14.578], [-7.502, 5.883, 14.552], [-6.806, 2.874, 14.72], [-2.233, 5.568, 14.893], [-1.603, 2.802, 15.02], [-3.728, 3.756, 14.989], [-2.749, 0.698, 15.198], [-12.155, 4.664, 15.478], [-11.465, 1.569, 15.568], [-8.557, 0.715, 16.587], [-9.33, 3.781, 16.58], [-5.642, 4.771, 17.203], [-5.078, 1.635, 17.052], [-7.785, 5.686, 17.165], [-7.091, 2.921, 17.277], [-2.623, 5.578, 17.382], [-1.917, 2.577, 17.604], [-12.481, 6.067, 17.506], [-11.813, 3.258, 17.55], [-1.701, 4.375, 19.15], [-0.862, 1.041, 19.102], [-11.561, 4.853, 19.276], [-10.767, 1.729, 19.082], [-6.432, 4.746, 19.376], [-5.624, 1.374, 19.288], [-8.584, 5.65, 19.345], [-7.629, 2.665, 19.515], [-4.139, 3.589, 19.929], [-3.366, 0.488, 19.955], [-2.041, 5.781, 21.182], [-1.226, 2.729, 21.073]]}}, {"contact_face": "(101)", "contact_strains_percent": [4.9, -5.4], "area_angstrom2": 74.5, "formula": "Ga64Mo24O96S36", "electron_barrier_eV": 0.41, "hole_barrier_eV": 3.78, "interface_energy_J_per_m2": 1.18, "k_mesh": [4, 2, 1], "largest_force_eV_per_angstrom": 0.086, "relaxation_settled": true, "thickest_mixed_layer_angstrom": 0.0, "contact_atoms": 60, "contact_atoms_over_3.6_angstrom_from_the_semiconductors": 40, "structure_from_the_learned_potential": {"lattice_angstrom": [[-6.077, 0.0, 0.0], [0.0, -12.256, 0.0], [3.079, 0.354, 36.477]], "species": ["Mo", "S", "S", "Mo", "Mo", "Mo", "S", "S", "S", "Mo", "Mo", "S", "S", "S", "Mo", "Mo", "S", "S", "O", "O", "O", "O", "Ga", "Ga", "Ga", "O", "O", "O", "O", "Ga", "Ga", "Ga", "Ga", "Ga", "O", "O", "O", "O", "O", "O", "O", "O", "Ga", "Ga", "Ga", "Ga", "O", "O", "O", "O", "Ga", "Ga", "Ga", "Ga", "O", "O", "O", "O", "O", "O", "O", "O", "Ga", "Ga", "Ga", "Ga", "O", "O", "O", "O", "Ga", "Ga", "Ga", "Ga", "O", "O", "O", "O", "O", "O", "O", "O", "Ga", "Ga", "Ga", "Ga", "O", "O", "O", "O", "Ga", "Ga", "Ga", "Ga", "O", "O", "O", "O", "O", "O", "O", "O", "Ga", "Ga", "Ga", "Ga", "O", "O", "O", "O", "Ga", "Ga", "Ga", "Ga", "O", "O", "O", "O", "O", "O", "O", "O", "Ga", "Ga", "Ga", "Ga", "O", "O", "O", "O", "Ga", "Ga", "Ga", "Ga", "O", "O", "O", "O", "O", "O", "O", "O", "Ga", "Ga", "Ga", "Ga", "O", "O", "O", "O", "Ga", "Ga", "Ga", "Ga", "O", "O", "O", "O", "O", "O", "O", "O", "Ga", "Ga", "Ga", "Ga", "Ga", "O", "O", "O", "O", "Ga", "Ga", "Ga", "O", "O", "O", "O", "S", "S", "Mo", "Mo", "S", "S", "S", "Mo", "Mo", "S", "S", "S", "Mo", "Mo", "Mo", "S", "S", "Mo", "S", "S", "S", "S", "S", "S", "Mo", "Mo", "S", "S", "Mo", "Mo", "Mo", "Mo", "S", "S", "Mo", "Mo", "S", "S", "S", "S", "S", "S"], "cartesian_positions_angstrom": [[-3.004, -11.935, -14.892], [-4.546, -1.464, -14.895], [-1.515, -1.498, -14.896], [-0.018, -11.957, -14.87], [-1.586, -7.379, -14.511], [-4.441, -7.387, -14.487], [-4.549, -5.012, -14.425], [-1.484, -5.006, -14.435], [-6.074, -8.086, -12.881], [-6.061, -5.811, -12.807], [-3.012, -5.756, -12.799], [-3.027, -10.984, -12.783], [-6.079, -11.1, -12.742], [-2.956, -8.043, -12.715], [-1.605, -0.597, -12.723], [-4.465, -0.582, -12.719], [-6.071, -2.427, -12.275], [-3.036, -2.516, -12.26], [-6.059, -5.776, -10.824], [-3.049, -5.746, -10.792], [-4.55, -0.208, -10.618], [-1.546, -0.256, -10.619], [-1.567, -8.891, -10.35], [-6.074, -2.749, -10.08], [-3.033, -2.771, -10.051], [-0.085, -9.982, -10.052], [-3.036, -9.985, -10.029], [-1.506, -3.739, -9.717], [-4.564, -3.724, -9.708], [-4.604, -9.242, -9.542], [-1.519, -5.638, -9.575], [-0.031, -11.96, -9.592], [-4.556, -5.614, -9.566], [-3.032, -11.952, -9.562], [-1.528, -7.553, -9.038], [-4.564, -7.554, -8.885], [-6.067, -1.484, -8.713], [-3.057, -1.496, -8.7], [-4.564, -11.548, -8.207], [-6.082, -5.537, -8.14], [-1.526, -11.645, -8.151], [-3.038, -5.536, -8.131], [-3.041, -7.375, -7.429], [0.007, -7.37, -7.426], [-4.563, -1.302, -7.376], [-1.523, -1.271, -7.368], [-6.041, -9.315, -7.279], [-3.064, -9.315, -7.26], [-1.524, -3.189, -7.023], [-4.562, -3.205, -7.021], [-1.515, -10.296, -6.871], [-0.008, -4.198, -6.789], [-3.04, -4.199, -6.784], [-4.552, -10.344, -6.782], [-4.556, -7.07, -6.282], [-3.05, -0.848, -6.242], [-1.516, -7.106, -6.306], [0.004, -0.85, -6.243], [-4.558, -10.76, -5.035], [-3.036, -4.694, -5.028], [-1.517, -10.708, -5.084], [-0.005, -4.694, -5.031], [-4.557, -7.505, -4.484], [-3.038, -1.377, -4.484], [-1.519, -7.505, -4.484], [0.0, -1.377, -4.484], [-4.557, -2.371, -4.196], [-3.038, -8.498, -4.196], [-1.519, -2.371, -4.196], [0.0, -8.498, -4.196], [-4.557, -4.28, -3.866], [-3.038, -10.408, -3.866], [-1.519, -4.28, -3.866], [0.0, -10.408, -3.866], [-4.557, -6.171, -3.178], [-3.038, -0.043, -3.178], [-1.519, -6.171, -3.178], [0.0, -0.043, -3.178], [-4.557, -10.242, -2.462], [-3.038, -4.115, -2.462], [-1.519, -10.242, -2.462], [0.0, -4.115, -2.462], [-4.557, -12.133, -1.775], [-3.038, -6.005, -1.775], [-1.519, -12.133, -1.775], [0.0, -6.005, -1.775], [-4.557, -1.787, -1.445], [-3.038, -7.915, -1.445], [-1.519, -1.787, -1.445], [0.0, -7.915, -1.445], [-4.557, -8.908, -1.156], [-3.038, -2.78, -1.156], [-1.519, -8.908, -1.156], [0.0, -2.78, -1.156], [-4.557, -5.652, -0.616], [-3.038, -11.78, -0.616], [-1.519, -5.652, -0.616], [0.0, -11.78, -0.616], [-4.557, -9.376, 0.616], [-3.038, -3.248, 0.616], [-1.519, -9.376, 0.616], [0.0, -3.248, 0.616], [-4.557, -6.119, 1.156], [-3.038, -12.247, 1.156], [-1.519, -6.119, 1.156], [0.0, -12.247, 1.156], [-4.557, -0.985, 1.445], [-3.038, -7.113, 1.445], [-1.519, -0.985, 1.445], [0.0, -7.113, 1.445], [-4.557, -2.894, 1.775], [-3.038, -9.022, 1.775], [-1.519, -2.894, 1.775], [0.0, -9.022, 1.775], [-4.557, -4.785, 2.462], [-3.038, -10.913, 2.462], [-1.519, -4.785, 2.462], [0.0, -10.913, 2.462], [-4.557, -8.857, 3.178], [-3.038, -2.729, 3.178], [-1.519, -8.857, 3.178], [0.0, -2.729, 3.178], [-4.557, -10.747, 3.866], [-3.038, -4.619, 3.866], [-1.519, -10.747, 3.866], [0.0, -4.619, 3.866], [-4.557, -0.401, 4.196], [-3.038, -6.529, 4.196], [-1.519, -0.401, 4.196], [0.0, -6.529, 4.196], [-4.557, -7.522, 4.484], [-3.038, -1.394, 4.484], [-1.519, -7.522, 4.484], [0.0, -1.394, 4.484], [-4.555, -4.203, 5.026], [-3.034, -10.448, 5.086], [-1.523, -4.203, 5.03], [0.0, -10.396, 5.036], [-4.571, -8.052, 6.244], [-3.033, -1.79, 6.307], [-1.512, -8.048, 6.244], [0.004, -1.829, 6.28], [-6.066, -10.814, 6.783], [-4.559, -4.699, 6.782], [-1.526, -4.7, 6.787], [-3.029, -10.858, 6.872], [-0.004, -5.696, 7.014], [-3.043, -5.708, 7.017], [-4.576, -11.84, 7.256], [-1.48, -11.842, 7.283], [-3.041, -7.625, 7.363], [-0.006, -7.598, 7.378], [-1.508, -1.531, 7.424], [-4.559, -1.522, 7.43], [-4.556, -3.362, 8.126], [-3.052, -9.505, 8.152], [-1.522, -3.363, 8.137], [-6.083, -9.603, 8.199], [-4.569, -7.408, 8.696], [-1.513, -7.414, 8.711], [-0.006, -1.345, 8.888], [-3.048, -1.344, 9.033], [-4.558, -9.204, 9.562], [-6.064, -3.284, 9.563], [-1.552, -9.194, 9.588], [-3.027, -3.26, 9.571], [-0.072, -11.918, 9.554], [0.001, -5.172, 9.703], [-3.017, -5.158, 9.71], [-4.58, -11.168, 10.028], [-1.628, -11.176, 10.059], [-4.545, -6.127, 10.045], [-1.51, -6.147, 10.076], [-3.116, -0.009, 10.346], [-6.074, -8.704, 10.625], [-3.066, -8.645, 10.617], [-4.553, -3.157, 10.786], [-1.487, -3.123, 10.822], [-4.544, -6.387, 12.253], [-1.498, -6.469, 12.272], [-5.974, -8.319, 12.725], [-3.114, -8.305, 12.722], [-4.418, -0.855, 12.699], [-1.507, -10.054, 12.738], [-4.539, -10.168, 12.786], [-4.499, -3.139, 12.794], [-1.454, -3.083, 12.804], [-1.451, -0.814, 12.89], [-2.964, -3.884, 14.428], [-6.024, -3.878, 14.431], [-3.065, -1.506, 14.508], [-5.902, -1.502, 14.498], [-1.532, -9.21, 14.868], [-6.038, -7.453, 14.9], [-3.009, -7.393, 14.885], [-4.48, -9.234, 14.901], [-3.002, -11.263, 15.415], [-6.011, -11.249, 15.436], [-1.434, -1.668, 16.534], [-4.494, -1.679, 16.562], [-1.458, -5.521, 17.076], [-4.481, -5.424, 17.03], [-2.897, -3.662, 17.16], [-6.08, -3.686, 17.205], [-1.48, -8.888, 17.345], [-4.497, -8.891, 17.452], [-1.496, -11.267, 17.395], [-4.478, -11.245, 17.431], [-2.888, -9.533, 19.084], [-6.122, -9.539, 19.061], [-2.981, -11.903, 19.107], [-6.034, -11.905, 19.07], [-1.546, -4.872, 19.297], [-4.393, -4.86, 19.268], [-2.964, -3.0, 19.382], [-6.012, -3.127, 19.443], [-2.96, -6.856, 19.935], [-6.02, -6.843, 19.913], [-1.454, -9.529, 21.077], [-4.514, -9.538, 21.008]]}, "structure_relaxed_in_r2scan": {"lattice_angstrom": [[-6.077, 0.0, 0.0], [0.0, -12.256, 0.0], [3.063, 0.426, 36.432]], "species": ["Mo", "S", "S", "Mo", "Mo", "Mo", "S", "S", "S", "Mo", "Mo", "S", "S", "S", "Mo", "Mo", "S", "S", "O", "O", "O", "O", "Ga", "Ga", "Ga", "O", "O", "O", "O", "Ga", "Ga", "Ga", "Ga", "Ga", "O", "O", "O", "O", "O", "O", "O", "O", "Ga", "Ga", "Ga", "Ga", "O", "O", "O", "O", "Ga", "Ga", "Ga", "Ga", "O", "O", "O", "O", "O", "O", "O", "O", "Ga", "Ga", "Ga", "Ga", "O", "O", "O", "O", "Ga", "Ga", "Ga", "Ga", "O", "O", "O", "O", "O", "O", "O", "O", "Ga", "Ga", "Ga", "Ga", "O", "O", "O", "O", "Ga", "Ga", "Ga", "Ga", "O", "O", "O", "O", "O", "O", "O", "O", "Ga", "Ga", "Ga", "Ga", "O", "O", "O", "O", "Ga", "Ga", "Ga", "Ga", "O", "O", "O", "O", "O", "O", "O", "O", "Ga", "Ga", "Ga", "Ga", "O", "O", "O", "O", "Ga", "Ga", "Ga", "Ga", "O", "O", "O", "O", "O", "O", "O", "O", "Ga", "Ga", "Ga", "Ga", "O", "O", "O", "O", "Ga", "Ga", "Ga", "Ga", "O", "O", "O", "O", "O", "O", "O", "O", "Ga", "Ga", "Ga", "Ga", "Ga", "O", "O", "O", "O", "Ga", "Ga", "Ga", "O", "O", "O", "O", "S", "S", "Mo", "Mo", "S", "S", "S", "Mo", "Mo", "S", "S", "S", "Mo", "Mo", "Mo", "S", "S", "Mo", "S", "S", "S", "S", "S", "S", "Mo", "Mo", "S", "S", "Mo", "Mo", "Mo", "Mo", "S", "S", "Mo", "Mo", "S", "S", "S", "S", "S", "S"], "cartesian_positions_angstrom": [[-3.0, -11.943, -14.872], [-4.551, -1.463, -14.909], [-1.508, -1.501, -14.893], [-0.022, -11.928, -14.856], [-1.579, -7.364, -14.5], [-4.462, -7.342, -14.468], [-4.57, -4.977, -14.417], [-1.504, -4.988, -14.479], [-6.099, -8.011, -12.824], [-6.108, -5.736, -12.816], [-3.0, -5.729, -12.822], [-3.027, -11.018, -12.728], [-6.073, -10.984, -12.718], [-2.956, -8.031, -12.723], [-1.49, -0.544, -12.744], [-4.573, -0.535, -12.746], [-6.069, -2.45, -12.248], [-3.034, -2.442, -12.255], [-6.066, -5.77, -10.771], [-3.041, -5.753, -10.78], [-4.562, -0.164, -10.598], [-1.517, -0.214, -10.608], [-1.539, -8.814, -10.391], [-6.076, -2.754, -10.043], [-3.032, -2.756, -10.051], [-0.072, -9.958, -10.004], [-2.997, -9.965, -9.996], [-1.515, -3.725, -9.689], [-4.554, -3.712, -9.686], [-4.572, -9.188, -9.651], [-1.516, -5.634, -9.584], [-0.022, -11.929, -9.566], [-4.555, -5.607, -9.59], [-3.022, -11.932, -9.573], [-1.527, -7.542, -8.958], [-4.555, -7.55, -8.886], [-6.072, -1.475, -8.69], [-3.044, -1.474, -8.694], [-4.561, -11.58, -8.149], [-6.073, -5.524, -8.114], [-1.52, -11.643, -8.128], [-3.044, -5.526, -8.118], [-3.033, -7.369, -7.439], [-0.004, -7.365, -7.438], [-4.558, -1.271, -7.384], [-1.52, -1.259, -7.37], [-6.051, -9.302, -7.201], [-3.06, -9.305, -7.198], [-1.521, -3.176, -6.996], [-4.558, -3.179, -6.992], [-1.517, -10.286, -6.863], [-0.001, -4.186, -6.795], [-3.04, -4.188, -6.797], [-4.556, -10.325, -6.778], [-4.557, -7.072, -6.274], [-3.047, -0.848, -6.226], [-1.518, -7.085, -6.284], [0.007, -0.848, -6.224], [-4.557, -10.744, -5.016], [-3.037, -4.668, -5.018], [-1.518, -10.701, -5.061], [-0.002, -4.669, -5.017], [-4.557, -7.505, -4.484], [-3.038, -1.377, -4.484], [-1.519, -7.505, -4.484], [0.0, -1.377, -4.484], [-4.557, -2.371, -4.196], [-3.038, -8.498, -4.196], [-1.519, -2.371, -4.196], [0.0, -8.498, -4.196], [-4.557, -4.28, -3.866], [-3.038, -10.408, -3.866], [-1.519, -4.28, -3.866], [0.0, -10.408, -3.866], [-4.557, -6.171, -3.178], [-3.038, -0.043, -3.178], [-1.519, -6.171, -3.178], [0.0, -0.043, -3.178], [-4.557, -10.242, -2.462], [-3.038, -4.115, -2.462], [-1.519, -10.242, -2.462], [0.0, -4.115, -2.462], [-4.557, -12.133, -1.775], [-3.038, -6.005, -1.775], [-1.519, -12.133, -1.775], [0.0, -6.005, -1.775], [-4.557, -1.787, -1.445], [-3.038, -7.915, -1.445], [-1.519, -1.787, -1.445], [0.0, -7.915, -1.445], [-4.557, -8.908, -1.156], [-3.038, -2.78, -1.156], [-1.519, -8.908, -1.156], [0.0, -2.78, -1.156], [-4.557, -5.652, -0.616], [-3.038, -11.78, -0.616], [-1.519, -5.652, -0.616], [0.0, -11.78, -0.616], [-4.557, -9.376, 0.616], [-3.038, -3.248, 0.616], [-1.519, -9.376, 0.616], [0.0, -3.248, 0.616], [-4.557, -6.119, 1.156], [-3.038, -12.247, 1.156], [-1.519, -6.119, 1.156], [0.0, -12.247, 1.156], [-4.557, -0.985, 1.445], [-3.038, -7.113, 1.445], [-1.519, -0.985, 1.445], [0.0, -7.113, 1.445], [-4.557, -2.894, 1.775], [-3.038, -9.022, 1.775], [-1.519, -2.894, 1.775], [0.0, -9.022, 1.775], [-4.557, -4.785, 2.462], [-3.038, -10.913, 2.462], [-1.519, -4.785, 2.462], [0.0, -10.913, 2.462], [-4.557, -8.857, 3.178], [-3.038, -2.729, 3.178], [-1.519, -8.857, 3.178], [0.0, -2.729, 3.178], [-4.557, -10.747, 3.866], [-3.038, -4.619, 3.866], [-1.519, -10.747, 3.866], [0.0, -4.619, 3.866], [-4.557, -0.401, 4.196], [-3.038, -6.529, 4.196], [-1.519, -0.401, 4.196], [0.0, -6.529, 4.196], [-4.557, -7.522, 4.484], [-3.038, -1.394, 4.484], [-1.519, -7.522, 4.484], [0.0, -1.394, 4.484], [-4.556, -4.232, 5.017], [-3.037, -10.454, 5.06], [-1.521, -4.232, 5.016], [0.0, -10.412, 5.018], [-4.566, -8.052, 6.225], [-3.036, -1.815, 6.282], [-1.514, -8.05, 6.225], [0.003, -1.827, 6.274], [-6.072, -10.831, 6.781], [-4.56, -4.713, 6.796], [-1.522, -4.714, 6.795], [-3.033, -10.869, 6.862], [-0.003, -5.721, 6.993], [-3.041, -5.724, 6.995], [-4.575, -11.852, 7.195], [-1.492, -11.854, 7.202], [-3.039, -7.641, 7.373], [-0.002, -7.629, 7.384], [-1.521, -1.534, 7.435], [-4.549, -1.53, 7.439], [-4.563, -3.374, 8.115], [-3.041, -9.515, 8.128], [-1.513, -3.375, 8.113], [-6.078, -9.573, 8.149], [-4.563, -7.418, 8.688], [-1.512, -7.422, 8.697], [0.003, -1.346, 8.885], [-3.043, -1.351, 8.958], [-4.541, -9.225, 9.562], [-6.064, -3.29, 9.586], [-1.542, -9.217, 9.579], [-3.025, -3.264, 9.58], [-0.028, -11.972, 9.665], [0.008, -5.185, 9.688], [-3.026, -5.17, 9.688], [-4.528, -11.19, 9.999], [-1.602, -11.194, 10.002], [-4.543, -6.14, 10.045], [-1.512, -6.144, 10.056], [-3.07, -0.08, 10.388], [-6.067, -8.732, 10.597], [-3.049, -8.687, 10.609], [-4.549, -3.147, 10.775], [-1.498, -3.123, 10.769], [-4.544, -6.444, 12.254], [-1.504, -6.464, 12.254], [-6.023, -8.362, 12.745], [-3.062, -8.354, 12.75], [-4.449, -0.877, 12.71], [-1.504, -10.126, 12.7], [-4.543, -10.172, 12.753], [-4.509, -3.173, 12.816], [-1.51, -3.157, 12.812], [-1.495, -0.884, 12.838], [-2.993, -3.921, 14.464], [-6.06, -3.896, 14.434], [-3.078, -1.545, 14.49], [-5.942, -1.532, 14.495], [-1.505, -9.228, 14.852], [-6.055, -7.417, 14.9], [-3.016, -7.408, 14.902], [-4.53, -9.203, 14.882], [-3.017, -11.247, 15.378], [-6.043, -11.215, 15.435], [-1.469, -1.641, 16.534], [-4.514, -1.614, 16.514], [-1.484, -5.516, 17.087], [-4.513, -5.369, 16.983], [-2.882, -3.642, 17.13], [-6.146, -3.646, 17.201], [-1.49, -8.857, 17.318], [-4.514, -8.834, 17.462], [-1.61, -11.248, 17.376], [-4.416, -11.19, 17.398], [-2.877, -9.483, 19.062], [-6.16, -9.534, 19.035], [-3.01, -11.865, 19.114], [-6.05, -11.894, 18.978], [-1.598, -4.831, 19.302], [-4.409, -4.819, 19.237], [-2.993, -2.952, 19.346], [-6.044, -3.1, 19.453], [-2.995, -6.83, 19.899], [-6.056, -6.847, 19.923], [-1.464, -9.477, 21.058], [-4.533, -9.512, 21.002]]}}, {"contact_face": "(101)", "contact_strains_percent": [1.3, -2.0], "area_angstrom2": 74.5, "formula": "Ga64Mo24O96S38", "electron_barrier_eV": 0.34, "hole_barrier_eV": 3.85, "interface_energy_J_per_m2": 1.5, "k_mesh": [4, 2, 1], "largest_force_eV_per_angstrom": 0.213, "relaxation_settled": true, "thickest_mixed_layer_angstrom": 0.8, "contact_atoms": 62, "contact_atoms_over_3.6_angstrom_from_the_semiconductors": 36, "structure_from_the_learned_potential": {"lattice_angstrom": [[-1.519, 6.128, 0.0], [-12.153, 0.0, 0.0], [3.019, -1.456, 37.176]], "species": ["S", "Mo", "Mo", "S", "S", "Mo", "Mo", "S", "S", "S", "O", "S", "O", "O", "O", "Ga", "O", "Ga", "Ga", "O", "Ga", "Ga", "O", "O", "Ga", "Ga", "Ga", "O", "O", "O", "O", "O", "O", "O", "O", "Ga", "Ga", "Ga", "Ga", "O", "O", "O", "O", "Ga", "Ga", "Ga", "Ga", "O", "O", "O", "O", "O", "O", "O", "O", "Ga", "Ga", "Ga", "Ga", "O", "O", "O", "O", "Ga", "Ga", "Ga", "Ga", "O", "O", "O", "O", "O", "O", "O", "O", "Ga", "Ga", "Ga", "Ga", "O", "O", "O", "O", "Ga", "Ga", "Ga", "Ga", "O", "O", "O", "O", "O", "O", "O", "O", "Ga", "Ga", "Ga", "Ga", "O", "O", "O", "O", "Ga", "Ga", "Ga", "Ga", "O", "O", "O", "O", "O", "O", "O", "O", "Ga", "Ga", "Ga", "Ga", "O", "O", "O", "O", "Ga", "Ga", "Ga", "Ga", "O", "O", "O", "O", "O", "O", "O", "O", "Ga", "Ga", "Ga", "Ga", "O", "O", "O", "O", "Ga", "Ga", "Ga", "Ga", "O", "O", "O", "O", "O", "O", "O", "O", "Ga", "Ga", "Ga", "O", "O", "Ga", "Ga", "O", "Ga", "Ga", "O", "Ga", "O", "O", "O", "S", "O", "S", "S", "S", "Mo", "S", "Mo", "S", "Mo", "Mo", "S", "Mo", "Mo", "S", "S", "Mo", "Mo", "S", "S", "S", "S", "S", "S", "S", "S", "Mo", "Mo", "S", "S", "Mo", "Mo", "Mo", "Mo", "S", "S", "Mo", "Mo", "S", "S", "S", "S", "S", "S", "S", "S", "Mo", "Mo", "S", "S", "Mo", "Mo"], "cartesian_positions_angstrom": [[-4.818, 5.466, -13.543], [-2.586, 6.028, -13.39], [-1.869, 3.043, -13.35], [-4.075, 2.393, -13.33], [-6.895, 1.559, -12.959], [-9.132, 2.363, -12.891], [-9.838, 5.846, -12.902], [-7.835, 4.461, -12.654], [-10.552, 0.496, -12.39], [-11.134, 3.759, -12.373], [-1.343, 1.49, -12.233], [-2.724, 4.492, -11.494], [-9.327, 6.088, -10.729], [-10.693, 0.18, -10.695], [-4.633, -0.02, -10.645], [-7.541, 3.576, -10.362], [-9.074, 2.451, -10.33], [-4.455, 3.372, -10.231], [-10.673, 3.446, -10.212], [-6.061, 2.487, -10.188], [-1.54, 3.249, -10.0], [-6.205, 0.432, -9.794], [-3.053, 2.212, -9.817], [-12.146, 2.33, -9.817], [-9.091, 0.508, -9.512], [-3.34, 0.395, -9.41], [-12.058, 0.496, -9.32], [-7.659, 4.683, -8.878], [-4.495, 4.676, -8.864], [-10.693, 4.669, -8.826], [-1.461, 4.696, -8.787], [-1.516, 0.599, -8.225], [-7.588, 0.67, -8.218], [-10.555, 0.662, -8.134], [-4.597, 0.593, -7.999], [-9.115, 4.848, -7.481], [-6.123, 4.854, -7.394], [-3.039, 4.827, -7.407], [-12.132, 4.802, -7.383], [-9.111, 2.918, -7.239], [-6.068, 2.948, -7.203], [-3.015, 2.918, -7.14], [-12.164, 2.889, -7.118], [-7.58, 1.96, -6.84], [-1.526, 1.895, -6.797], [-4.564, 1.977, -6.774], [-10.607, 1.98, -6.768], [-1.512, 5.235, -6.276], [-10.618, 5.191, -6.286], [-7.638, 5.18, -6.28], [-4.552, 5.185, -6.283], [-10.628, 1.471, -5.036], [-7.596, 1.503, -5.073], [-4.56, 1.488, -5.031], [-1.522, 1.448, -5.042], [-1.519, 4.751, -4.484], [-10.634, 4.751, -4.484], [-7.596, 4.751, -4.484], [-4.557, 4.751, -4.484], [-12.153, 3.757, -4.196], [-9.115, 3.757, -4.196], [-6.076, 3.757, -4.196], [-3.038, 3.757, -4.196], [-12.153, 1.848, -3.866], [-9.115, 1.848, -3.866], [-6.076, 1.848, -3.866], [-3.038, 1.848, -3.866], [-1.519, 6.085, -3.178], [-10.634, 6.085, -3.178], [-7.596, 6.085, -3.178], [-4.557, 6.085, -3.178], [-10.634, 2.013, -2.462], [-7.596, 2.013, -2.462], [-4.557, 2.013, -2.462], [-1.519, 2.013, -2.462], [-10.634, 0.123, -1.775], [-7.596, 0.123, -1.775], [-4.557, 0.123, -1.775], [-1.519, 0.123, -1.775], [-12.153, 4.341, -1.445], [-9.115, 4.341, -1.445], [-6.076, 4.341, -1.445], [-3.038, 4.341, -1.445], [-10.634, 3.348, -1.156], [-7.596, 3.348, -1.156], [-4.557, 3.348, -1.156], [-1.519, 3.348, -1.156], [-12.153, 0.476, -0.616], [-9.115, 0.476, -0.616], [-6.076, 0.476, -0.616], [-3.038, 0.476, -0.616], [-10.634, 2.88, 0.616], [-7.596, 2.88, 0.616], [-4.557, 2.88, 0.616], [-1.519, 2.88, 0.616], [-12.153, 0.008, 1.156], [-9.115, 0.008, 1.156], [-6.076, 0.008, 1.156], [-3.038, 0.008, 1.156], [-12.153, 5.143, 1.445], [-9.115, 5.143, 1.445], [-6.076, 5.143, 1.445], [-3.038, 5.143, 1.445], [-12.153, 3.233, 1.775], [-9.115, 3.233, 1.775], [-6.076, 3.233, 1.775], [-3.038, 3.233, 1.775], [-12.153, 1.343, 2.462], [-9.115, 1.343, 2.462], [-6.076, 1.343, 2.462], [-3.038, 1.343, 2.462], [-10.634, 3.399, 3.178], [-7.596, 3.399, 3.178], [-4.557, 3.399, 3.178], [-1.519, 3.399, 3.178], [-10.634, 1.509, 3.866], [-7.596, 1.509, 3.866], [-4.557, 1.509, 3.866], [-1.519, 1.509, 3.866], [-12.153, 5.727, 4.196], [-9.115, 5.727, 4.196], [-6.076, 5.727, 4.196], [-3.038, 5.727, 4.196], [-10.634, 4.734, 4.484], [-7.596, 4.734, 4.484], [-4.557, 4.734, 4.484], [-1.519, 4.734, 4.484], [-12.16, 1.885, 5.037], [-9.112, 1.909, 5.043], [-6.074, 1.868, 5.032], [-3.038, 1.853, 5.074], [-10.641, 4.25, 6.276], [-7.601, 4.298, 6.282], [-4.517, 4.305, 6.281], [-1.536, 4.294, 6.286], [-12.179, 1.376, 6.768], [-6.068, 1.381, 6.775], [-9.107, 1.463, 6.798], [-3.052, 1.396, 6.841], [-10.621, 0.467, 7.117], [-7.617, 0.44, 7.138], [-4.565, 0.407, 7.203], [-1.522, 0.436, 7.24], [-12.174, 4.683, 7.382], [-9.114, 4.66, 7.406], [-6.033, 4.63, 7.397], [-3.04, 4.634, 7.481], [-6.036, 2.762, 8.003], [-12.23, 2.696, 8.13], [-3.043, 2.687, 8.214], [-9.118, 2.761, 8.223], [-10.691, 4.789, 8.783], [-1.461, 4.817, 8.825], [-7.656, 4.808, 8.86], [-4.494, 4.804, 8.884], [-10.729, 2.863, 9.318], [-7.298, 2.96, 9.411], [-1.542, 2.849, 9.511], [-10.637, 1.029, 9.813], [-7.58, 1.143, 9.819], [-4.435, 2.928, 9.795], [-9.093, 0.106, 10.0], [-4.574, 0.874, 10.19], [-13.63, 6.043, 10.207], [-7.696, 6.109, 10.23], [-1.557, 0.911, 10.33], [-4.61, 5.919, 10.361], [-6.007, 3.378, 10.649], [-12.092, 3.18, 10.693], [-2.827, 3.39, 10.728], [-9.425, 4.988, 11.49], [-9.28, 1.867, 12.231], [-13.172, 5.728, 12.368], [-12.234, 2.861, 12.389], [-4.307, 5.023, 12.646], [-2.311, 3.64, 12.895], [-3.738, 1.799, 12.96], [-1.501, 0.997, 12.89], [-6.546, 0.954, 13.331], [-8.754, 0.308, 13.351], [-9.556, 3.445, 13.387], [-7.324, 4.011, 13.539], [-8.394, 5.516, 15.084], [-7.574, 2.197, 15.03], [-10.662, 4.79, 14.998], [-9.876, 1.679, 14.998], [-3.713, 5.25, 14.985], [-2.906, 1.897, 15.094], [-1.705, 3.955, 15.122], [-0.76, 0.972, 15.077], [-5.915, 6.103, 15.825], [-5.142, 3.042, 15.784], [-8.062, 3.844, 16.976], [-7.255, 0.82, 17.064], [-12.515, 5.975, 17.476], [-11.624, 2.957, 17.416], [-10.384, 4.986, 17.556], [-9.584, 1.734, 17.527], [-3.374, 5.158, 17.555], [-2.544, 2.082, 17.751], [-5.598, 4.423, 17.838], [-4.834, 1.623, 17.857], [-2.77, 0.28, 19.315], [-3.521, 3.6, 19.338], [-6.578, 5.945, 19.424], [-5.748, 2.866, 19.622], [-10.184, 0.164, 19.649], [-10.897, 3.039, 19.612], [-9.66, 5.069, 19.752], [-8.765, 2.049, 19.693], [-0.356, 1.08, 20.103], [-1.065, 4.182, 20.197], [-3.982, 4.987, 21.388], [-3.212, 1.921, 21.356], [-6.846, 0.925, 22.092], [-7.423, 4.068, 22.044], [-6.222, 6.124, 22.082], [-5.416, 2.775, 22.187], [-9.879, 0.214, 22.179], [-10.617, 3.225, 22.174], [-1.548, 5.828, 22.14], [-0.734, 2.504, 22.092]]}, "structure_relaxed_in_r2scan": {"lattice_angstrom": [[-1.519, 6.128, 0.0], [-12.153, 0.0, 0.0], [3.126, -1.594, 37.086]], "species": ["S", "Mo", "Mo", "S", "S", "Mo", "Mo", "S", "S", "S", "O", "S", "O", "O", "O", "Ga", "O", "Ga", "Ga", "O", "Ga", "Ga", "O", "O", "Ga", "Ga", "Ga", "O", "O", "O", "O", "O", "O", "O", "O", "Ga", "Ga", "Ga", "Ga", "O", "O", "O", "O", "Ga", "Ga", "Ga", "Ga", "O", "O", "O", "O", "O", "O", "O", "O", "Ga", "Ga", "Ga", "Ga", "O", "O", "O", "O", "Ga", "Ga", "Ga", "Ga", "O", "O", "O", "O", "O", "O", "O", "O", "Ga", "Ga", "Ga", "Ga", "O", "O", "O", "O", "Ga", "Ga", "Ga", "Ga", "O", "O", "O", "O", "O", "O", "O", "O", "Ga", "Ga", "Ga", "Ga", "O", "O", "O", "O", "Ga", "Ga", "Ga", "Ga", "O", "O", "O", "O", "O", "O", "O", "O", "Ga", "Ga", "Ga", "Ga", "O", "O", "O", "O", "Ga", "Ga", "Ga", "Ga", "O", "O", "O", "O", "O", "O", "O", "O", "Ga", "Ga", "Ga", "Ga", "O", "O", "O", "O", "Ga", "Ga", "Ga", "Ga", "O", "O", "O", "O", "O", "O", "O", "O", "Ga", "Ga", "Ga", "O", "O", "Ga", "Ga", "O", "Ga", "Ga", "O", "Ga", "O", "O", "O", "S", "O", "S", "S", "S", "Mo", "S", "Mo", "S", "Mo", "Mo", "S", "Mo", "Mo", "S", "S", "Mo", "Mo", "S", "S", "S", "S", "S", "S", "S", "S", "Mo", "Mo", "S", "S", "Mo", "Mo", "Mo", "Mo", "S", "S", "Mo", "Mo", "S", "S", "S", "S", "S", "S", "S", "S", "Mo", "Mo", "S", "S", "Mo", "Mo"], "cartesian_positions_angstrom": [[-4.887, 5.54, -13.504], [-2.642, 6.037, -13.382], [-1.87, 3.238, -13.341], [-4.052, 2.528, -13.211], [-6.865, 1.623, -12.942], [-9.103, 2.393, -12.845], [-9.823, 5.918, -12.884], [-7.882, 4.491, -12.589], [-10.519, 0.53, -12.379], [-11.142, 3.803, -12.328], [-1.361, 1.607, -12.144], [-2.651, 4.69, -11.348], [-9.292, 6.149, -10.703], [-10.632, 0.21, -10.701], [-4.652, -0.07, -10.578], [-7.505, 3.629, -10.323], [-9.053, 2.5, -10.328], [-4.406, 3.434, -10.23], [-10.711, 3.419, -10.165], [-6.025, 2.528, -10.147], [-1.511, 2.712, -10.652], [-6.198, 0.497, -9.767], [-3.073, 2.182, -9.855], [-12.146, 2.262, -9.762], [-9.077, 0.538, -9.508], [-3.35, 0.397, -9.357], [-12.032, 0.402, -9.308], [-7.656, 4.685, -8.807], [-4.529, 4.672, -8.811], [-10.665, 4.671, -8.805], [-1.446, 4.732, -8.716], [-1.551, 0.608, -8.21], [-7.583, 0.694, -8.194], [-10.513, 0.696, -8.134], [-4.61, 0.619, -7.965], [-9.121, 4.86, -7.472], [-6.118, 4.866, -7.382], [-2.991, 4.83, -7.447], [-12.156, 4.79, -7.412], [-9.108, 2.937, -7.166], [-6.076, 2.964, -7.128], [-3.021, 2.934, -7.097], [-12.152, 2.896, -7.05], [-7.584, 1.969, -6.826], [-1.527, 1.91, -6.831], [-4.56, 2.004, -6.757], [-10.606, 1.971, -6.765], [-1.504, 5.269, -6.231], [-10.63, 5.197, -6.274], [-7.64, 5.206, -6.252], [-4.537, 5.182, -6.268], [-10.621, 1.486, -5.012], [-7.596, 1.51, -5.045], [-4.563, 1.498, -5.006], [-1.526, 1.487, -5.036], [-1.519, 4.751, -4.484], [-10.634, 4.751, -4.484], [-7.596, 4.751, -4.484], [-4.557, 4.751, -4.484], [-12.153, 3.757, -4.196], [-9.115, 3.757, -4.196], [-6.076, 3.757, -4.196], [-3.038, 3.757, -4.196], [-12.153, 1.848, -3.866], [-9.115, 1.848, -3.866], [-6.076, 1.848, -3.866], [-3.038, 1.848, -3.866], [-1.519, 6.085, -3.178], [-10.634, 6.085, -3.178], [-7.596, 6.085, -3.178], [-4.557, 6.085, -3.178], [-10.634, 2.013, -2.462], [-7.596, 2.013, -2.462], [-4.557, 2.013, -2.462], [-1.519, 2.013, -2.462], [-10.634, 0.123, -1.775], [-7.596, 0.123, -1.775], [-4.557, 0.123, -1.775], [-1.519, 0.123, -1.775], [-12.153, 4.341, -1.445], [-9.115, 4.341, -1.445], [-6.076, 4.341, -1.445], [-3.038, 4.341, -1.445], [-10.634, 3.348, -1.156], [-7.596, 3.348, -1.156], [-4.557, 3.348, -1.156], [-1.519, 3.348, -1.156], [-12.153, 0.476, -0.616], [-9.115, 0.476, -0.616], [-6.076, 0.476, -0.616], [-3.038, 0.476, -0.616], [-10.634, 2.88, 0.616], [-7.596, 2.88, 0.616], [-4.557, 2.88, 0.616], [-1.519, 2.88, 0.616], [-12.153, 0.008, 1.156], [-9.115, 0.008, 1.156], [-6.076, 0.008, 1.156], [-3.038, 0.008, 1.156], [-12.153, 5.143, 1.445], [-9.115, 5.143, 1.445], [-6.076, 5.143, 1.445], [-3.038, 5.143, 1.445], [-12.153, 3.233, 1.775], [-9.115, 3.233, 1.775], [-6.076, 3.233, 1.775], [-3.038, 3.233, 1.775], [-12.153, 1.343, 2.462], [-9.115, 1.343, 2.462], [-6.076, 1.343, 2.462], [-3.038, 1.343, 2.462], [-10.634, 3.399, 3.178], [-7.596, 3.399, 3.178], [-4.557, 3.399, 3.178], [-1.519, 3.399, 3.178], [-10.634, 1.509, 3.866], [-7.596, 1.509, 3.866], [-4.557, 1.509, 3.866], [-1.519, 1.509, 3.866], [-12.153, 5.727, 4.196], [-9.115, 5.727, 4.196], [-6.076, 5.727, 4.196], [-3.038, 5.727, 4.196], [-10.634, 4.734, 4.484], [-7.596, 4.734, 4.484], [-4.557, 4.734, 4.484], [-1.519, 4.734, 4.484], [-12.167, 1.873, 5.01], [-9.109, 1.874, 5.034], [-6.071, 1.86, 5.004], [-3.039, 1.848, 5.043], [-10.65, 4.217, 6.231], [-7.618, 4.303, 6.267], [-4.516, 4.282, 6.252], [-1.526, 4.29, 6.272], [-12.182, 1.393, 6.765], [-6.075, 1.356, 6.756], [-9.11, 1.454, 6.829], [-3.051, 1.391, 6.823], [-10.637, 0.466, 7.043], [-7.616, 0.428, 7.091], [-4.559, 0.396, 7.124], [-1.526, 0.424, 7.165], [-12.153, 4.7, 7.408], [-9.164, 4.662, 7.445], [-6.039, 4.623, 7.381], [-3.036, 4.629, 7.469], [-6.026, 2.741, 7.964], [-12.274, 2.672, 8.13], [-3.054, 2.669, 8.186], [-9.087, 2.755, 8.21], [-10.713, 4.766, 8.713], [-1.494, 4.82, 8.8], [-7.625, 4.817, 8.806], [-4.504, 4.803, 8.805], [-10.757, 2.968, 9.312], [-7.293, 2.96, 9.352], [-1.563, 2.827, 9.5], [-10.653, 1.099, 9.748], [-7.564, 1.169, 9.841], [-4.446, 2.865, 9.758], [-9.13, 0.633, 10.621], [-4.614, 0.835, 10.134], [-13.605, 6.073, 10.158], [-7.749, 6.052, 10.23], [-1.588, 0.866, 10.318], [-4.653, 5.866, 10.314], [-5.993, 3.424, 10.574], [-12.164, 3.151, 10.696], [-2.869, 3.341, 10.693], [-9.514, 4.78, 11.329], [-9.29, 1.74, 12.116], [-13.177, 5.684, 12.321], [-12.284, 2.828, 12.372], [-4.288, 4.995, 12.57], [-2.347, 3.569, 12.872], [-3.786, 1.736, 12.922], [-1.547, 0.965, 12.832], [-6.6, 0.817, 13.178], [-8.787, 0.112, 13.315], [-9.532, 3.437, 13.358], [-7.284, 3.934, 13.474], [-8.351, 5.453, 14.998], [-7.551, 2.077, 14.944], [-10.633, 4.69, 14.99], [-9.855, 1.575, 14.88], [-3.736, 5.188, 14.92], [-2.919, 1.807, 15.068], [-1.718, 3.891, 15.106], [-0.775, 0.908, 15.019], [-5.919, 6.024, 15.755], [-5.161, 2.935, 15.754], [-8.035, 3.75, 16.89], [-7.216, 0.735, 16.991], [-12.459, 5.911, 17.44], [-11.517, 2.886, 17.312], [-10.307, 4.959, 17.519], [-9.484, 1.613, 17.443], [-3.376, 5.081, 17.5], [-2.5, 2.02, 17.716], [-5.593, 4.324, 17.767], [-4.798, 1.562, 17.793], [-2.744, 0.193, 19.266], [-3.469, 3.558, 19.293], [-6.562, 5.864, 19.345], [-5.686, 2.802, 19.561], [-10.209, 0.136, 19.623], [-10.907, 2.92, 19.548], [-9.691, 4.994, 19.748], [-8.752, 1.967, 19.621], [-0.327, 1.014, 20.062], [-1.024, 4.128, 20.169], [-3.896, 4.948, 21.306], [-3.137, 1.861, 21.304], [-6.758, 0.854, 22.056], [-7.334, 3.998, 21.968], [-6.133, 6.082, 22.001], [-5.314, 2.701, 22.149], [-9.832, 0.178, 22.181], [-10.575, 3.191, 22.068], [-1.501, 5.803, 22.107], [-0.701, 2.424, 22.054]]}}, {"contact_face": "(001)", "contact_strains_percent": [-1.0, -4.6], "area_angstrom2": 74.5, "formula": "Ga64Mo25O96S40", "electron_barrier_eV": 0.71, "hole_barrier_eV": 3.48, "interface_energy_J_per_m2": 1.55, "rough_electron_barriers_at_the_semiconductors_upper_and_lower_faces_from_the_field_in_its_middle_eV": [1.22, 0.19], "k_mesh": [4, 2, 1], "largest_force_eV_per_angstrom": 0.164, "relaxation_settled": true, "thickest_mixed_layer_angstrom": 0.0, "contact_atoms": 65, "contact_atoms_over_3.6_angstrom_from_the_semiconductors": 50, "structure_from_the_learned_potential": {"lattice_angstrom": [[-6.077, 0.0, 0.0], [0.0, -12.256, 0.0], [-1.098, 2.602, 38.682]], "species": ["S", "S", "S", "S", "Mo", "Mo", "Mo", "Mo", "Mo", "Mo", "Mo", "Mo", "S", "S", "S", "S", "S", "S", "S", "S", "Mo", "Ga", "O", "O", "O", "O", "O", "Ga", "O", "Ga", "O", "O", "Ga", "Ga", "Ga", "Ga", "Ga", "O", "O", "O", "O", "O", "O", "O", "O", "Ga", "Ga", "Ga", "Ga", "O", "O", "O", "O", "Ga", "Ga", "Ga", "Ga", "O", "O", "O", "O", "O", "O", "O", "O", "Ga", "Ga", "Ga", "Ga", "O", "O", "O", "O", "Ga", "Ga", "Ga", "Ga", "O", "O", "O", "O", "O", "O", "O", "O", "Ga", "Ga", "Ga", "Ga", "O", "O", "O", "O", "Ga", "Ga", "Ga", "Ga", "O", "O", "O", "O", "O", "O", "O", "O", "Ga", "Ga", "Ga", "Ga", "O", "O", "O", "O", "Ga", "Ga", "Ga", "Ga", "O", "O", "O", "O", "O", "O", "O", "O", "Ga", "Ga", "Ga", "Ga", "O", "O", "O", "O", "Ga", "Ga", "Ga", "Ga", "O", "O", "O", "O", "O", "O", "O", "O", "Ga", "Ga", "Ga", "Ga", "O", "O", "O", "O", "Ga", "Ga", "Ga", "Ga", "O", "O", "O", "O", "O", "O", "O", "O", "Ga", "Ga", "Ga", "Ga", "Ga", "Ga", "Ga", "Ga", "O", "O", "O", "O", "O", "O", "O", "O", "S", "S", "S", "S", "S", "S", "S", "S", "Mo", "Mo", "Mo", "Mo", "Mo", "Mo", "Mo", "Mo", "S", "S", "S", "S", "S", "S", "S", "S", "Mo", "Mo", "Mo", "Mo", "S", "S", "S", "S", "S", "S", "S", "S", "Mo", "Mo", "Mo", "Mo", "S", "S", "S", "S"], "cartesian_positions_angstrom": [[-1.902, -7.995, -16.316], [-1.916, -4.904, -16.19], [-1.899, -11.102, -16.198], [-1.966, -1.863, -16.103], [-4.214, -10.992, -14.881], [-4.219, -8.07, -14.941], [-4.267, -4.852, -14.816], [-4.283, -1.956, -14.713], [-0.483, -9.417, -14.819], [-0.494, -6.553, -14.763], [-0.545, -3.314, -14.633], [-0.518, -0.453, -14.603], [-2.714, -9.493, -13.676], [-2.833, -6.502, -13.694], [-2.853, -0.295, -13.455], [-2.818, -3.436, -13.413], [-5.848, -10.959, -13.155], [-5.885, -4.985, -13.128], [-5.731, -8.013, -13.133], [-5.839, -1.916, -12.884], [-3.724, -10.907, -12.023], [-2.99, -4.076, -11.226], [-3.646, -9.144, -10.871], [-3.023, -5.866, -10.691], [-4.662, -11.926, -10.644], [-5.914, -6.487, -10.581], [-2.175, -11.141, -10.566], [-5.197, -8.225, -10.372], [-1.368, -3.9, -10.319], [-6.042, -2.725, -10.307], [-4.553, -3.791, -10.235], [-0.23, -9.682, -10.056], [-2.032, -9.22, -9.926], [-1.421, -5.86, -9.652], [-4.536, -5.655, -9.448], [-0.061, -11.574, -9.462], [-3.199, -12.041, -9.318], [-0.154, -1.337, -9.117], [-1.691, -7.677, -8.894], [-3.105, -1.486, -8.724], [-4.577, -7.582, -8.711], [-0.061, -5.519, -8.161], [-1.492, -11.615, -8.121], [-3.063, -5.502, -8.115], [-4.648, -11.59, -8.104], [-1.551, -1.336, -7.498], [-3.048, -7.386, -7.442], [-6.054, -7.411, -7.387], [-4.526, -1.34, -7.376], [-3.012, -9.392, -7.334], [-4.612, -3.243, -7.216], [-1.532, -3.221, -7.211], [-0.016, -9.325, -7.148], [-3.062, -4.174, -6.832], [-0.046, -4.207, -6.806], [-4.553, -10.254, -6.796], [-1.512, -10.317, -6.769], [-4.543, -7.06, -6.246], [-3.029, -0.898, -6.248], [-1.52, -7.089, -6.289], [-0.01, -0.999, -6.332], [-4.552, -10.751, -5.052], [-3.042, -4.616, -5.056], [-1.522, -10.78, -5.03], [-0.008, -4.657, -5.045], [-4.557, -7.505, -4.484], [-3.038, -1.377, -4.484], [-1.519, -7.505, -4.484], [0.0, -1.377, -4.484], [-4.557, -2.371, -4.196], [-3.038, -8.498, -4.196], [-1.519, -2.371, -4.196], [0.0, -8.498, -4.196], [-4.557, -4.28, -3.866], [-3.038, -10.408, -3.866], [-1.519, -4.28, -3.866], [0.0, -10.408, -3.866], [-4.557, -6.171, -3.178], [-3.038, -0.043, -3.178], [-1.519, -6.171, -3.178], [0.0, -0.043, -3.178], [-4.557, -10.242, -2.462], [-3.038, -4.115, -2.462], [-1.519, -10.242, -2.462], [0.0, -4.115, -2.462], [-4.557, -12.133, -1.775], [-3.038, -6.005, -1.775], [-1.519, -12.133, -1.775], [0.0, -6.005, -1.775], [-4.557, -1.787, -1.445], [-3.038, -7.915, -1.445], [-1.519, -1.787, -1.445], [0.0, -7.915, -1.445], [-4.557, -8.908, -1.156], [-3.038, -2.78, -1.156], [-1.519, -8.908, -1.156], [0.0, -2.78, -1.156], [-4.557, -5.652, -0.616], [-3.038, -11.78, -0.616], [-1.519, -5.652, -0.616], [0.0, -11.78, -0.616], [-4.557, -9.376, 0.616], [-3.038, -3.248, 0.616], [-1.519, -9.376, 0.616], [0.0, -3.248, 0.616], [-4.557, -6.119, 1.156], [-3.038, -12.247, 1.156], [-1.519, -6.119, 1.156], [0.0, -12.247, 1.156], [-4.557, -0.985, 1.445], [-3.038, -7.113, 1.445], [-1.519, -0.985, 1.445], [0.0, -7.113, 1.445], [-4.557, -2.894, 1.775], [-3.038, -9.022, 1.775], [-1.519, -2.894, 1.775], [0.0, -9.022, 1.775], [-4.557, -4.785, 2.462], [-3.038, -10.913, 2.462], [-1.519, -4.785, 2.462], [0.0, -10.913, 2.462], [-4.557, -8.857, 3.178], [-3.038, -2.729, 3.178], [-1.519, -8.857, 3.178], [0.0, -2.729, 3.178], [-4.557, -10.747, 3.866], [-3.038, -4.619, 3.866], [-1.519, -10.747, 3.866], [0.0, -4.619, 3.866], [-4.557, -0.401, 4.196], [-3.038, -6.529, 4.196], [-1.519, -0.401, 4.196], [0.0, -6.529, 4.196], [-4.557, -7.522, 4.484], [-3.038, -1.394, 4.484], [-1.519, -7.522, 4.484], [0.0, -1.394, 4.484], [-4.55, -4.274, 5.037], [-3.043, -10.362, 5.027], [-1.526, -4.272, 5.042], [-0.004, -10.344, 5.009], [-4.586, -8.058, 6.228], [-3.032, -1.833, 6.281], [-1.495, -8.076, 6.229], [0.003, -1.842, 6.269], [-0.031, -10.866, 6.732], [-3.07, -10.826, 6.796], [-4.515, -4.646, 6.838], [-1.529, -4.626, 6.85], [-4.581, -11.796, 7.139], [-1.554, -11.792, 7.14], [-6.066, -5.616, 7.129], [-3.022, -5.715, 7.157], [-0.029, -7.47, 7.291], [-3.056, -7.659, 7.346], [-4.573, -1.535, 7.499], [-1.518, -1.534, 7.505], [-4.444, -3.376, 8.147], [-1.424, -3.372, 8.176], [-3.079, -9.542, 8.182], [-0.019, -9.918, 8.417], [-4.728, -7.467, 8.636], [-1.56, -7.456, 8.65], [-0.018, -1.052, 8.763], [-3.057, -1.108, 8.79], [-6.04, -11.657, 9.426], [-4.446, -9.162, 9.622], [-1.427, -9.148, 9.663], [-2.993, -11.992, 9.877], [-4.087, -3.596, 10.001], [-1.052, -3.582, 10.045], [-2.491, -6.591, 10.159], [-5.545, -6.632, 10.198], [-4.488, -11.037, 10.265], [-1.508, -11.043, 10.302], [-4.013, -5.582, 10.361], [-0.966, -5.582, 10.429], [-2.925, -8.384, 10.612], [-5.945, -8.435, 10.654], [-5.6, -3.133, 10.823], [-2.585, -3.137, 10.843], [-4.136, -0.79, 13.401], [-4.238, -9.962, 13.373], [-4.224, -3.851, 13.391], [-4.175, -6.908, 13.444], [-1.116, -11.497, 13.899], [-1.15, -2.318, 13.838], [-1.17, -8.442, 13.856], [-1.127, -5.373, 13.941], [-3.439, -2.379, 15.038], [-3.464, -11.435, 15.026], [-3.45, -8.515, 15.052], [-3.468, -5.311, 15.06], [-5.771, -0.858, 15.116], [-5.802, -9.891, 15.151], [-5.797, -3.753, 15.156], [-5.792, -7.001, 15.153], [-2.049, -0.774, 16.53], [-2.073, -9.983, 16.56], [-2.073, -3.843, 16.578], [-2.057, -6.915, 16.552], [-5.009, -8.438, 16.842], [-5.056, -11.518, 16.759], [-5.0, -2.283, 16.827], [-5.072, -5.388, 16.777], [-2.978, -8.375, 18.37], [-2.961, -11.61, 18.404], [-2.974, -2.2, 18.364], [-2.95, -5.491, 18.405], [-0.849, -8.485, 19.291], [-0.889, -11.524, 19.414], [-0.851, -2.292, 19.301], [-0.901, -5.387, 19.433], [-4.212, -9.989, 19.601], [-4.249, -0.785, 19.729], [-4.203, -3.844, 19.562], [-4.248, -6.926, 19.698], [-2.146, -9.917, 20.598], [-2.129, -0.865, 20.65], [-2.151, -3.73, 20.594], [-2.122, -7.05, 20.63], [-6.143, -10.039, 22.304], [-6.178, -0.772, 22.246], [-6.079, -3.818, 22.191], [-6.11, -6.966, 22.089]]}, "structure_relaxed_in_r2scan": {"lattice_angstrom": [[-6.077, 0.0, 0.0], [0.0, -12.256, 0.0], [-1.272, 2.58, 38.728]], "species": ["S", "S", "S", "S", "Mo", "Mo", "Mo", "Mo", "Mo", "Mo", "Mo", "Mo", "S", "S", "S", "S", "S", "S", "S", "S", "Mo", "Ga", "O", "O", "O", "O", "O", "Ga", "O", "Ga", "O", "O", "Ga", "Ga", "Ga", "Ga", "Ga", "O", "O", "O", "O", "O", "O", "O", "O", "Ga", "Ga", "Ga", "Ga", "O", "O", "O", "O", "Ga", "Ga", "Ga", "Ga", "O", "O", "O", "O", "O", "O", "O", "O", "Ga", "Ga", "Ga", "Ga", "O", "O", "O", "O", "Ga", "Ga", "Ga", "Ga", "O", "O", "O", "O", "O", "O", "O", "O", "Ga", "Ga", "Ga", "Ga", "O", "O", "O", "O", "Ga", "Ga", "Ga", "Ga", "O", "O", "O", "O", "O", "O", "O", "O", "Ga", "Ga", "Ga", "Ga", "O", "O", "O", "O", "Ga", "Ga", "Ga", "Ga", "O", "O", "O", "O", "O", "O", "O", "O", "Ga", "Ga", "Ga", "Ga", "O", "O", "O", "O", "Ga", "Ga", "Ga", "Ga", "O", "O", "O", "O", "O", "O", "O", "O", "Ga", "Ga", "Ga", "Ga", "O", "O", "O", "O", "Ga", "Ga", "Ga", "Ga", "O", "O", "O", "O", "O", "O", "O", "O", "Ga", "Ga", "Ga", "Ga", "Ga", "Ga", "Ga", "Ga", "O", "O", "O", "O", "O", "O", "O", "O", "S", "S", "S", "S", "S", "S", "S", "S", "Mo", "Mo", "Mo", "Mo", "Mo", "Mo", "Mo", "Mo", "S", "S", "S", "S", "S", "S", "S", "S", "Mo", "Mo", "Mo", "Mo", "S", "S", "S", "S", "S", "S", "S", "S", "Mo", "Mo", "Mo", "Mo", "S", "S", "S", "S"], "cartesian_positions_angstrom": [[-1.825, -8.034, -16.277], [-1.834, -4.941, -16.175], [-1.821, -11.154, -16.2], [-1.895, -1.911, -16.078], [-4.137, -11.0, -14.863], [-4.084, -8.106, -14.925], [-4.193, -4.9, -14.806], [-4.199, -2.029, -14.733], [-0.403, -9.451, -14.81], [-0.408, -6.626, -14.796], [-0.466, -3.32, -14.658], [-0.454, -0.506, -14.624], [-2.611, -9.543, -13.654], [-2.723, -6.538, -13.682], [-2.768, -0.389, -13.425], [-2.742, -3.472, -13.408], [-5.763, -11.028, -13.165], [-5.842, -5.023, -13.151], [-5.628, -8.052, -13.136], [-5.76, -1.956, -12.888], [-3.625, -10.98, -12.047], [-2.946, -4.081, -11.225], [-3.564, -9.105, -10.888], [-2.978, -5.86, -10.65], [-4.613, -11.842, -10.588], [-5.863, -6.479, -10.569], [-2.068, -11.16, -10.503], [-5.102, -8.204, -10.408], [-1.329, -3.899, -10.297], [-5.999, -2.724, -10.337], [-4.507, -3.789, -10.221], [-0.17, -9.626, -10.052], [-1.957, -9.174, -10.002], [-1.364, -5.854, -9.66], [-4.499, -5.636, -9.439], [-0.092, -11.554, -9.508], [-3.194, -11.992, -9.295], [-0.132, -1.334, -9.122], [-1.656, -7.668, -8.856], [-3.093, -1.447, -8.709], [-4.554, -7.583, -8.695], [-0.045, -5.502, -8.145], [-1.473, -11.607, -8.073], [-3.068, -5.492, -8.07], [-4.65, -11.58, -8.067], [-1.541, -1.313, -7.506], [-3.044, -7.374, -7.44], [-6.052, -7.403, -7.408], [-4.525, -1.306, -7.384], [-3.018, -9.363, -7.243], [-4.609, -3.211, -7.181], [-1.53, -3.196, -7.174], [-0.014, -9.302, -7.098], [-3.062, -4.146, -6.828], [-0.041, -4.187, -6.809], [-4.558, -10.244, -6.783], [-1.51, -10.296, -6.759], [-4.549, -7.046, -6.233], [-3.027, -0.894, -6.233], [-1.512, -7.071, -6.275], [-0.008, -0.994, -6.316], [-4.555, -10.744, -5.029], [-3.041, -4.597, -5.041], [-1.519, -10.767, -5.01], [-0.006, -4.634, -5.034], [-4.557, -7.505, -4.484], [-3.038, -1.377, -4.484], [-1.519, -7.505, -4.484], [0.0, -1.377, -4.484], [-4.557, -2.371, -4.196], [-3.038, -8.498, -4.196], [-1.519, -2.371, -4.196], [0.0, -8.498, -4.196], [-4.557, -4.28, -3.866], [-3.038, -10.408, -3.866], [-1.519, -4.28, -3.866], [0.0, -10.408, -3.866], [-4.557, -6.171, -3.178], [-3.038, -0.043, -3.178], [-1.519, -6.171, -3.178], [0.0, -0.043, -3.178], [-4.557, -10.242, -2.462], [-3.038, -4.115, -2.462], [-1.519, -10.242, -2.462], [0.0, -4.115, -2.462], [-4.557, -12.133, -1.775], [-3.038, -6.005, -1.775], [-1.519, -12.133, -1.775], [0.0, -6.005, -1.775], [-4.557, -1.787, -1.445], [-3.038, -7.915, -1.445], [-1.519, -1.787, -1.445], [0.0, -7.915, -1.445], [-4.557, -8.908, -1.156], [-3.038, -2.78, -1.156], [-1.519, -8.908, -1.156], [0.0, -2.78, -1.156], [-4.557, -5.652, -0.616], [-3.038, -11.78, -0.616], [-1.519, -5.652, -0.616], [0.0, -11.78, -0.616], [-4.557, -9.376, 0.616], [-3.038, -3.248, 0.616], [-1.519, -9.376, 0.616], [0.0, -3.248, 0.616], [-4.557, -6.119, 1.156], [-3.038, -12.247, 1.156], [-1.519, -6.119, 1.156], [0.0, -12.247, 1.156], [-4.557, -0.985, 1.445], [-3.038, -7.113, 1.445], [-1.519, -0.985, 1.445], [0.0, -7.113, 1.445], [-4.557, -2.894, 1.775], [-3.038, -9.022, 1.775], [-1.519, -2.894, 1.775], [0.0, -9.022, 1.775], [-4.557, -4.785, 2.462], [-3.038, -10.913, 2.462], [-1.519, -4.785, 2.462], [0.0, -10.913, 2.462], [-4.557, -8.857, 3.178], [-3.038, -2.729, 3.178], [-1.519, -8.857, 3.178], [0.0, -2.729, 3.178], [-4.557, -10.747, 3.866], [-3.038, -4.619, 3.866], [-1.519, -10.747, 3.866], [0.0, -4.619, 3.866], [-4.557, -0.401, 4.196], [-3.038, -6.529, 4.196], [-1.519, -0.401, 4.196], [0.0, -6.529, 4.196], [-4.557, -7.522, 4.484], [-3.038, -1.394, 4.484], [-1.519, -7.522, 4.484], [0.0, -1.394, 4.484], [-4.55, -4.288, 5.025], [-3.042, -10.371, 5.013], [-1.525, -4.285, 5.028], [-0.003, -10.357, 4.998], [-4.595, -8.06, 6.218], [-3.028, -1.852, 6.267], [-1.497, -8.078, 6.221], [0.007, -1.859, 6.256], [-0.025, -10.864, 6.734], [-3.065, -10.828, 6.794], [-4.516, -4.646, 6.839], [-1.53, -4.628, 6.846], [-4.576, -11.803, 7.09], [-1.548, -11.798, 7.091], [-6.067, -5.622, 7.1], [-3.022, -5.72, 7.132], [-0.035, -7.47, 7.3], [-3.064, -7.668, 7.347], [-4.567, -1.54, 7.495], [-1.512, -1.537, 7.499], [-4.442, -3.372, 8.136], [-1.419, -3.368, 8.157], [-3.078, -9.542, 8.171], [-0.009, -9.931, 8.42], [-4.724, -7.471, 8.63], [-1.565, -7.473, 8.636], [-0.011, -1.038, 8.738], [-3.048, -1.089, 8.758], [-6.03, -11.663, 9.451], [-4.439, -9.165, 9.628], [-1.412, -9.154, 9.679], [-2.983, -12.007, 9.887], [-4.102, -3.601, 10.009], [-1.067, -3.588, 10.041], [-2.481, -6.594, 10.168], [-5.532, -6.63, 10.216], [-4.472, -11.042, 10.251], [-1.505, -11.047, 10.286], [-4.003, -5.585, 10.343], [-0.96, -5.584, 10.4], [-2.917, -8.387, 10.595], [-5.937, -8.432, 10.643], [-5.618, -3.108, 10.785], [-2.596, -3.093, 10.796], [-4.19, -0.807, 13.465], [-4.24, -9.988, 13.485], [-4.231, -3.874, 13.502], [-4.218, -6.924, 13.493], [-1.17, -11.519, 13.944], [-1.172, -2.347, 13.964], [-1.184, -8.464, 13.972], [-1.179, -5.388, 13.967], [-3.453, -2.348, 15.129], [-3.465, -11.511, 15.124], [-3.462, -8.478, 15.134], [-3.467, -5.389, 15.152], [-5.798, -0.802, 15.209], [-5.808, -10.003, 15.252], [-5.802, -3.867, 15.264], [-5.812, -6.918, 15.234], [-2.052, -0.782, 16.601], [-2.101, -10.017, 16.624], [-2.101, -3.876, 16.636], [-2.054, -6.921, 16.615], [-5.07, -8.446, 16.881], [-5.079, -11.552, 16.886], [-5.061, -2.306, 16.88], [-5.09, -5.418, 16.91], [-3.005, -8.353, 18.402], [-2.962, -11.674, 18.46], [-3.002, -2.2, 18.401], [-2.963, -5.542, 18.457], [-0.903, -8.518, 19.374], [-0.935, -11.581, 19.556], [-0.904, -2.343, 19.375], [-0.946, -5.442, 19.555], [-4.257, -10.011, 19.592], [-4.303, -0.832, 19.78], [-4.249, -3.867, 19.584], [-4.296, -6.961, 19.755], [-2.236, -9.935, 20.671], [-2.208, -0.967, 20.744], [-2.228, -3.762, 20.682], [-2.2, -7.13, 20.734], [-6.183, -10.086, 22.378], [-6.247, -0.855, 22.29], [-6.121, -3.88, 22.237], [-6.175, -7.006, 22.16]]}}], "notes_on_the_results": {"notes": ["at electron barriers under 0.31 eV the Fermi level is inside r²SCAN's own conduction band, whose electrons may hold the barrier up", "the search could add or remove atoms at the chemical potentials given, as if from a reservoir, and the interface energy includes what that gained; had the two crystals been their only source, with pure elements left over, the same cells would give 1.49 J/m², or less if those elements reacted in turn", "the valence edge is the highest level on the k-mesh, without spin–orbit coupling, so the gap and the hole barrier may be a little over this method's converged values"]}, "run_times": ["structure search with the learned potential PET-MAD, 8 runs (169 to 254 atoms): 611 to 1,442 s each on 16 vCPUs (AMD EPYC, Intel Xeon).", "r²SCAN relaxation, 4 runs (220 to 225 atoms): 898 to 2,308 s each on 16 vCPUs (Intel Xeon).", "r²SCAN single point (220 atoms): 1,015 s on 16 vCPUs (Intel Xeon).", "r²SCAN single point, 3 runs (220 to 225 atoms): 165 to 291 s each on 16 vCPUs (Intel Xeon)."]}